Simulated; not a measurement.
{"formula": "Tl3U2NpS6", "space_group": "C2/m", "property": "orbital make-up of the electronic states", "method": {"name": "r²SCAN+rVV10, with Löwdin's projections of the states", "program": "our DFT code", "known_error": "In our tests on 61 crystals, our DFT code and VASP agreed within 0.05 eV on a centre and 1 point on a share nine times in ten, but another choice of orbitals often changes a share by 10 to 60% of itself, and typically moves a centre by 0.1 eV, or by 0.3 for an early metal's d and 0.7 for a metal's p."}, "notes": ["Our DFT code projects the states on free atoms' orbitals, made orthogonal by Löwdin's method, and our own script averages over energy, so counts and shares are approximate.", "A shell's centre is the mean energy of the middle 80% of its filled states, over all its element's atoms, and its marks are the means around their 10% and 90% points. Its count includes its share of the bonds, so a formally empty shell has one too.", "Energies are from the valence-band top, and states are counted down to −12 eV, or −17 for Tl 6s, Tl 6p, U 6d, Np 6d and S 3p. A shell may have gaps between its marks, so its centre is a mean and needn't be a level. Weight in a distant band can pull a mark far out, and the centre too.", "In reality the 5f states of U and Np are much changed by spin–orbit coupling and by correlation, which are left out, so their figures are only a rough guide.", "The shares of the highest filled and the lowest empty state are means over any states that are degenerate with them. Those within 0.3 eV can differ, since a flatter band nearby can outweigh that state.", "The rest of the states lies in shells that aren't named, such as most elements' outer s, or in no orbital, as between the atoms. Most metals' empty p shells aren't projected on, so their neighbours' counts and shares take in part of that weight.", "The d shells of U and Np are wide enough to take in part of the neighbours' states, so their weight in the filled states can be too high.", "These states are calculated without spin–orbit coupling, which would split Tl 6p.", "The remaining notes are on the crystal's structure and ground state.", "A partly filled 5f shell has several states in r²SCAN, and a calculation can end in one that is up to 0.1 eV per atom above the lowest, with another gap and another ranking of the magnetic orders.", "The ground state's moments on uranium and neptunium are the spins alone, without the orbital moments that spin–orbit coupling brings. The real moments on uranium and neptunium, and their order, may be quite different, or they may vanish.", "r²SCAN puts the filled 5f levels of uranium and neptunium too high and the empty ones too low, so the real gap may be much wider than r²SCAN's.", "With spin–orbit coupling a gap in r²SCAN+rVV10 is usually too narrow, so it needn't be nearer the real one than the gap without.", "r²SCAN+rVV10 can choose the wrong magnetic order, or give one to a crystal that really has none."], "values": {"filled_shells": {"Tl 6s": {"electrons_per_atom": 1.9, "centre_eV": -5.89, "lower_mark_eV": -7.5, "upper_mark_eV": -2.8}, "Tl 6p": {"electrons_per_atom": 0.9, "centre_eV": null, "lower_mark_eV": null, "upper_mark_eV": -2.8}, "U 6d": {"electrons_per_atom": 2.1, "centre_eV": null, "lower_mark_eV": null, "upper_mark_eV": -2.3}, "U 5f": {"electrons_per_atom": 3.1, "centre_eV": -0.75, "lower_mark_eV": -3.1, "upper_mark_eV": -0.2}, "Np 6d": {"electrons_per_atom": 2.0, "centre_eV": null, "lower_mark_eV": null, "upper_mark_eV": -1.9}, "Np 5f": {"electrons_per_atom": 4.2, "centre_eV": -1.21, "lower_mark_eV": -2.6, "upper_mark_eV": -0.9}, "S 3p": {"electrons_per_atom": 4.5, "centre_eV": -4.0, "lower_mark_eV": -5.6, "upper_mark_eV": -2.9}}, "shares_within_0.3_eV_of_the_valence_band_top_percent": {"U 5f": 77, "S 3p": 7, "Np 5f": 7, "U 6d": 4, "Np 6d": 2, "Tl 6p": 2, "the rest": 1}, "shares_within_0.3_eV_of_the_conduction_band_bottom_percent": {"U 6d": 29, "Np 5f": 22, "U 5f": 19, "Np 6d": 11, "S 3p": 9, "Tl 6p": 3, "the rest": 6}, "shares_of_the_highest_filled_state_percent": {"U 5f": 74, "S 3p": 13, "Np 5f": 10, "Tl 6p": 2, "U 6d": 1, "the rest": 1}, "shares_of_the_lowest_empty_state_percent": {"U 6d": 51, "Np 6d": 26, "S 3p": 14, "the rest": 9}}, "structure": {"cell": {"a": 7.066, "b": 12.224, "c": 7.856, "beta": 107.48}, "sites": [["Tl", "2a", 0, 0, 0], ["Tl", "4g", 0, 0.3342, 0], ["U", "4h", 0, 0.1673, 0.5], ["Np", "2d", 0, 0.5, 0.5], ["S", "4i", 0.2333, 0, 0.7029], ["S", "8j", 0.236, 0.3324, 0.7056]], "relaxed_in": "r²SCAN+rVV10", "starting_structure": "a calculated one from the Alexandria database"}, "ground_state": {"method": "r²SCAN+rVV10", "program": "our DFT code", "energy_above_hull_meV_per_atom": 50, "magnetic_order": "antiferromagnetic"}, "notes_on_the_results": {"notes": ["Part of Tl 6p lies far down, among the s bands, which pull its lower mark down to −13.6 eV, and can pull its centre too, which comes out at −5.78 eV, so neither is given as a value.", "Part of U 6d lies far down, among the s bands, which pull its lower mark down to −13.8 eV, and can pull its centre too, which comes out at −5.50 eV, so neither is given as a value.", "Part of Np 6d lies far down, among the s bands, which pull its lower mark down to −13.7 eV, and can pull its centre too, which comes out at −5.36 eV, so neither is given as a value."]}, "run_times": {"this_property": ["Our DFT code, r²SCAN+rVV10 single point with density of states (24 atoms, 75 k-points, 324-point k-mesh for the density of states, spin-polarised): 9.9 min on 16 vCPUs (Intel Xeon)."]}}